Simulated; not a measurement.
{"formula": "Pd3Se2", "space_group": "Cmcm", "property": "electric field gradients and quadrupole couplings", "method": {"name": "r²SCAN", "program": "dft", "known_error": "In our tests on 74 crystals, 83 quadrupole couplings of various elements lay typically 10% from the measured ones, and within 25% four times in five, though small ones can be far off."}, "notes": ["The gradients are for atoms at rest. Vzz is the tensor's principal value of largest size. A site's number counts its element's sites in the structure's order."], "caution": "Some of these results are doubtful; see the notes after them.", "values": {"sites": {"Pd1": {"Vzz_1e21_V_per_m2": null}, "Pd2": {"Vzz_1e21_V_per_m2": null}, "Se1": {"Vzz_1e21_V_per_m2": -9.22, "asymmetry": 0.41, "Vzz_axis": "at 56° to its shortest bond (to Pd)"}, "Se2": {"Vzz_1e21_V_per_m2": 2.86, "asymmetry": 0.73, "Vzz_axis": "along c"}}}, "structure": {"cell": {"a": 3.591, "b": 12.294, "c": 7.805}, "sites": [["Pd", "4c", 0, 0.4641, 0.25], ["Pd", "8f", 0, 0.3363, 0.5696], ["Se", "4a", 0, 0, 0], ["Se", "4c", 0, 0.2606, 0.25]], "relaxed_in": "r²SCAN", "starting_structure": "a calculated one from the Alexandria database"}, "ground_state": {"method": "r²SCAN", "program": "dft", "energy_above_hull_meV_per_atom": 76, "magnetic_order": "none"}, "notes_on_the_results": {"notes": ["In 10²¹ V/m², Vzz comes out as +1.08 (asymmetry 0.63) at Pd1 and +2.99 (asymmetry 0.82) at Pd2. That isn't given as a value, since it's what is left of large parts that cancel, on which our codes have disagreed.", "By Löwdin's projections, Se1's p orbital along the axis of Vzz holds 1.52 electrons, and the two across it 1.43 each on average; Se2's p orbital along the axis of Vzz holds 1.44 electrons, and the two across it 1.43 each on average. These counts move charge from anions to cations, so they compare only between sites with like neighbours, and to about 0.03 electron. In our tests an imbalance of under 0.2 electron followed the gradient poorly.", "Where the asymmetry is near 1, Vzz's sign and axis say little.", "The remaining notes are on the crystal's structure and ground state.", "Another structure of this formula, one built by analogy with a form of Ni₃Se₂, in space group R32, lies 59 meV per atom below the crystal."]}, "run_times": {"this_property": ["r²SCAN single point with electric field gradients, 2 runs (10 atoms): 13 s (1,080 k-points) and 25 s (2,400 k-points) on 16 vCPUs (AMD EPYC).", "r²SCAN single point (10 atoms, 540 k-points): 29 s on 4 vCPUs (AMD EPYC).", "Together these used 12 vCPU-minutes."]}}